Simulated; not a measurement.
{"formula": "Ti3Rh4Sn", "space_group": "Pmma", "property": "orbital make-up of the electronic states", "method": {"name": "r²SCAN, with Löwdin's projections of the states", "program": "our DFT code", "known_error": "In our tests on 61 crystals, our DFT code and VASP agreed within 0.05 eV on a centre and 1 point on a share nine times in ten, but another choice of orbitals often changes a share by 10 to 60% of itself, and typically moves a centre by 0.1 eV, or by 0.3 for an early metal's d and 0.7 for a metal's p."}, "notes": ["Our DFT code projects the states on free atoms' orbitals, made orthogonal by Löwdin's method, and our own script averages over energy, so counts and shares are approximate.", "A shell's centre is the mean energy of the middle 80% of its filled states, over all its element's atoms, and its marks are the means around their 10% and 90% points. Its count includes its share of the bonds, so a formally empty shell has one too.", "Energies are from the Fermi level, and states are counted down to −12 eV, or −17 for Ti 3d, Sn 5s and Sn 5p. A shell may have gaps between its marks, so its centre is a mean and needn't be a level. Weight in a distant band can pull a mark far out, and the centre too.", "Densities of states are of both spins, and are converged to about 5%, except beside narrow peaks and in dips. Those at the Fermi level are averaged over about 0.1 eV, so beside a steep edge they take in its tail.", "The rest of the states lies in shells that aren't named, such as most elements' outer s, or in no orbital, as between the atoms. Most metals' empty p shells aren't projected on, so their neighbours' counts and shares take in part of that weight.", "These states are calculated without spin–orbit coupling, which would split Sn 5p."], "caution": "The crystal's structure or ground state is in some doubt; see the notes after the results.", "structure": {"cell": {"a": 8.998, "b": 5.863, "c": 4.617}, "sites": [["Ti", "2a", 0, 0, 0], ["Ti", "2e", 0.25, 0, 0.446], ["Ti", "2f", 0.25, 0.5, 0.4398], ["Rh", "4h", 0, 0.2401, 0.5], ["Rh", "4k", 0.25, 0.2437, 0.9166], ["Sn", "2b", 0, 0.5, 0]], "relaxed_in": "r²SCAN", "starting_structure": "a calculated one from the Alexandria database"}, "values": {"filled_shells": {"Ti 3d": {"electrons_per_atom": 2.7, "centre_eV": -2.57, "lower_mark_eV": -4.8, "upper_mark_eV": -0.3}, "Rh 4d": {"electrons_per_atom": 8.4, "centre_eV": -3.23, "lower_mark_eV": -4.9, "upper_mark_eV": -1.5}, "Sn 5s": {"electrons_per_atom": 1.3, "centre_eV": -8.91, "lower_mark_eV": -9.9, "upper_mark_eV": -3.3}, "Sn 5p": {"electrons_per_atom": 2.9, "centre_eV": -4.23, "lower_mark_eV": -6.1, "upper_mark_eV": -1.0}}, "states_at_the_fermi_level_per_eV_per_atom": 0.67, "mean_states_per_eV_per_atom_in_ranges_from_the_fermi_level": {"−1.5 to 0 eV": 0.54, "−0.3 to 0 eV": 0.72, "0 to 0.3 eV": 0.7, "0 to 1.5 eV": 1.24}, "shares_at_the_fermi_level_percent": {"Ti 3d": 56, "Rh 4d": 30, "Sn 5p": 4, "the rest": 11}, "states_at_the_fermi_level_per_eV_per_atom_of_its_element": {"Ti 3d": 1.0, "Rh 4d": 0.4, "Sn 5s": 0.008, "Sn 5p": 0.19}}, "ground_state": {"method": "r²SCAN", "program": "our DFT code", "energy_above_hull_meV_per_atom": 45, "magnetic_order": "antiferromagnetic", "kind_of_order_is_decided_in_this_method": false}, "notes_on_the_results": {"notes": ["Within 1.5 eV of the Fermi level the density of states, per eV and atom and averaged over about 0.1 eV, is highest (1.68) at +1.10 eV. Within 1.5 eV of the Fermi level it is lowest (0.37) at −0.75 eV.", "The remaining notes are on the crystal's structure and ground state.", "The magnetic order is undecided, since the lowest states are too close to rank with confidence. Only some starts reach its moments, and DFT often gives such a metal moments that the real one lacks, so this one's may not be real."]}, "run_times": {"this_property": ["Our DFT code, r²SCAN single point with density of states (32 atoms, 96 k-points, 616-point k-mesh for the density of states, spin-polarised): 6.8 min on 16 vCPUs (Intel Xeon)."]}}